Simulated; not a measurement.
{"formula": "InAl3Sb4", "space_group": "P-43m", "property": "point defect", "of": {"defect": "Al on In's site"}, "method": {"name": "HSE06 supercell at one k-point, with the atoms held where r²SCAN+rVV10 left them after a search in PBEsol, and corrected for its size", "program": "VASP 6.6.1, with our DFT code for the band gap and the permittivities, and pydefect 0.10.1 for the correction", "known_error": "This sort of defect wasn't checked systematically, but donors' levels deeper than 0.1 eV were 0.3 eV from measured ones on average, and anion vacancies' 0.5 eV."}, "notes": ["Charges from +2 to −2 were calculated, in a supercell of 48 atoms whose images lie 10.8 Å apart. There, at one mean-value k-point, away from Γ, VASP relaxed twelve defect structures with PBEsol, and then, with r²SCAN+rVV10, the best at each charge that the defect held. A relaxation stops, often at its first step in the second functional, once it is predicted to gain under 4 meV more in the first or 8 meV in the second, and that gain is counted. One that runs out of steps may have up to 50 meV left. The size correction (after Kumagai and Oba) uses a static permittivity of 12.5.", "An electron that might trap itself beside it wasn't sought. Only the nearest neighbours are listed, so longer bonds may be left out.", "The remaining notes are on the crystal's structure and ground state.", "Without spin–orbit coupling, a narrow gap in r²SCAN+rVV10 of a compound of Sb, Te, Hg or Tl can be too wide as well as too narrow.", "With spin–orbit coupling a gap in r²SCAN+rVV10 is usually too narrow, so it needn't be nearer the real one than the gap without."], "structure": {"cell": {"a": 6.245}, "sites": [["In", "1a", 0, 0, 0], ["Al", "3c", 0, 0.5, 0.5], ["Sb", "4e", 0.2582, 0.2582, 0.2582]], "relaxed_in": "r²SCAN+rVV10", "starting_structure": "an ordered model of a disordered alloy, made by putting other elements into a structure from the Materials Project or the Crystallography Open Database and relaxing it with the learned potential PET-OMat"}, "values": {"host_band_gap_eV": 1.51, "stable_charges": [0], "transition_levels": []}, "ground_state": {"method": "r²SCAN+rVV10", "program": "our DFT code", "energy_above_hull_meV_per_atom": 6, "magnetic_order": "none"}, "notes_on_the_results": {"notes": ["VASP then ran HSE06 on one of the defect's structures and on the perfect cell, with the atoms held. Those are the states that were stable in r²SCAN or might become so, and the hybrid hasn't tested any other charge. The valence-band top is the perfect cell's highest level, moved by r²SCAN's step from its k-point to the true top, and the gap of 1.5 eV is HSE06's by our DFT code. These values leave out spin–orbit coupling, which narrows the ground state's gap by 0.21 eV.", "The defect is neutral at every Fermi level, with no level found in the gap. No positive state was found to be stable in the gap. No negative state was found to be stable in the gap.", "Counting from the valence-band top, the study from r²SCAN+rVV10's energies, in the same gap, has no level in the gap.", "At a charge of 0, it has 4 Sb at 2.66 Å, where In had 4 Sb at 2.79 Å."]}, "run_times": {"this_property": ["Our DFT code, r²SCAN single point, 2 runs (8 atoms): 6 s (54 k-points) and 9 s (256 k-points) on 4 vCPUs (AMD EPYC).", "Our DFT code, r²SCAN single point with band energies, 3 runs (8 atoms): from 7 s (54 k-points, bands at 19 k-points) to 7 s (5×5×5 k-mesh, bands at 4 k-points) on 4 vCPUs (AMD EPYC), summing to 21 s.", "Our DFT code, HSE06 single point (8 atoms, 54 k-points): 21 s on 16 vCPUs (AMD EPYC).", "Our DFT code, r²SCAN DFPT Γ-point phonons, permittivity and Born charges with their ground state (8 atoms, 5×5×5 k-mesh, 7×7×7 k-mesh for the density and further k-points of its own for the field's response): 38 s on 16 vCPUs (AMD EPYC).", "pydefect, finite-size charge corrections, 11 runs: 2 s each on 4 vCPUs (AMD EPYC), summing to 22 s.", "Its runs, timed or not, include those on the perfect crystal, and the semilocal search for the defect's structures."]}}